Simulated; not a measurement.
{"formula": "YScV2O8", "space_group": "I-4m2", "property": "band gap under pressure", "method": {"name": "r²SCAN, from cells of slightly less and more volume with the shape and atoms relaxed, at 0 K", "program": "dft", "known_error": "In our tests of r²SCAN on nine mostly stiff crystals without moments, the gap's dE/d ln V was on average 1.0 eV from the measured one and its dE/dP 7 meV per GPa, though a soft crystal's error per GPa can be many times that."}, "notes": ["The remaining notes are on the crystal's structure and ground state.", "In our tests on thirteen oxides of pentavalent V, the gap in r²SCAN was from 13% narrower than the measured one to 30% wider, and more often wider."], "values": {"gap_slope_with_pressure_meV_per_GPa": 7.3, "gap_slope_with_log_volume_eV": -1.08, "least_direct_gap_slope_with_log_volume_eV": -1.08, "hydrostatic_bulk_modulus_GPa": 147}, "structure": {"cell": {"a": 6.968, "c": 6.186}, "sites": [["Y", "2a", 0, 0, 0], ["Sc", "2c", 0, 0.5, 0.25], ["V", "2b", 0, 0, 0.5], ["V", "2d", 0, 0.5, 0.75], ["O", "8i", 0.1923, 0, 0.6717], ["O", "8i", 0.3169, 0, 0.0685]], "relaxed_in": "r²SCAN", "starting_structure": "a calculated one, made by putting other elements into a structure from the Materials Project or the Crystallography Open Database and relaxing it with the learned potential PET-OMat"}, "ground_state": {"method": "r²SCAN", "program": "dft", "energy_above_hull_meV_per_atom": 17, "band_gap_eV": 3.16, "magnetic_order": "none"}, "notes_on_the_results": {"notes": ["With 2% less and more volume (steps of 0.02 in ln V), and the shape and atoms relaxed, the pressure changes by +3.10 and −2.79 GPa, which is a bulk modulus of 147 GPa. Each 1% of volume changes a by 0.39% and c by 0.22%.", "The r²SCAN gap changes by +22 meV when squeezed and by −21 meV when stretched, so dE/d ln V is −1.08 eV and dE/dP is 7.3 meV per GPa.", "The gap stays direct, so the least direct gap has nearly the same slope."]}, "run_times": {"this_property": ["r²SCAN relaxation in a fixed cell, 5 runs (12 atoms, 256 k-points): from 7 s (1 step) to 16 s (4 steps) on 16 vCPUs (AMD EPYC), summing to 48 s.", "r²SCAN single point with band energies, 3 runs (12 atoms, 4×4×4 k-mesh, bands at 38 k-points): 11 to 12 s each on 4 vCPUs (AMD EPYC), summing to 35 s.", "Together these used 15 vCPU-minutes."]}}